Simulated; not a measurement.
{"formula": "Ag2BiO3", "space_group": "Pnn2", "property": "self-trapping of a carrier as a small polaron", "of": {"carrier": "electron"}, "method": {"name": "r²SCAN supercell at one k-point, searched from several distortions in PBEsol, with the carrier's self-interaction avoided by taking its energy from an orbital of the distorted, neutral cell and its forces from a run with a twentieth of it, and corrected for the cell's size", "program": "VASP 6.6.1, with our DFT code for the permittivities, and pydefect 0.10.1 for the correction", "known_error": "In 34 cases in oxides and halides, of which only three were free holes, it agreed with measurement on whether a carrier traps itself."}, "notes": ["The values leave out spin–orbit coupling.", "The remaining notes are on the crystal's structure and ground state.", "r²SCAN puts Cu's and Ag's filled d levels too high, so such a compound's gap is typically 0.8 to 1.5 eV too narrow, and can close."], "caution": "Some of these results are doubtful; see the notes after them.", "structure": {"cell": {"a": 6.041, "b": 6.302, "c": 9.595}, "sites": [["Ag", "4c", 0.0278, 0.2532, 0], ["Ag", "4c", 0.2467, 0.0011, 0.2569], ["Bi", "2a", 0, 0, 0.6459], ["Bi", "2b", 0, 0.5, 0.3554], ["O", "4c", 0.1085, 0.7139, 0.5075], ["O", "4c", 0.1738, 0.6844, 0.1968], ["O", "4c", 0.1969, 0.8214, 0.8186]], "relaxed_in": "r²SCAN", "starting_structure": "a measured one from the Crystallography Open Database"}, "values": {"trapping_energy_eV": null}, "ground_state": {"method": "r²SCAN", "program": "our DFT code", "energy_above_hull_meV_per_atom": 0, "magnetic_order": "none"}, "notes_on_the_results": {"notes": ["The supercell has 96 atoms, and its images lie 12.1 Å apart. In that cell, at one mean-value k-point, away from Γ, VASP relaxed three starting distortions with PBEsol. In r²SCAN, at that k-point, the undistorted cell's lowest empty orbital is 59% on O, 31% on Bi and 10% on Ag, counting only what lies within spheres about the atoms, which would miss much of it if it is s-like. The electron's level is the energy of the lowest empty orbital of the distorted, neutral cell.", "Self-trapping energy: not settled, since from one starting structure its level reached the other band edge, which a semilocal gap puts too near, and the method can't follow it there.", "No starting structure that finished left the electron localised."]}, "run_times": {"this_property": ["Our DFT code, r²SCAN single point (24 atoms, 24 k-points): 17 s on 4 vCPUs (AMD EPYC).", "Our DFT code, r²SCAN DFPT Γ-point phonons, permittivity and Born charges with their ground state (24 atoms, 72 k-points, further k-points of its own for the field's response): 3.7 min on 16 vCPUs (AMD EPYC)."]}}